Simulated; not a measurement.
{"formula": "Pb2UTeO8", "space_group": "P2_1/c", "property": "phonon spectrum", "method": {"name": "harmonic phonons by finite displacements in r²SCAN", "program": "The DFT code for the forces and phonopy 4.13 for the interpolation, with our own scripts for the force constants and sums", "known_error": "In our tests of r²SCAN on insulators without moments, the highest optical frequency at Γ, without any longitudinal shift, was typically 1.3% from the measured one (91 crystals) and the entropy at 298 K 1.2% (62), with nine in ten within about 6 and 4%, but one soft polar mode was 30% too low."}, "notes": ["The force constants are from frozen waves at 8 distinct wavevectors, on a superlattice that is at least 11 Å across.", "The LO–TO splitting is from Born charges and ε∞ found by perturbation theory with r²SCAN.", "The optical frequencies at Γ are without the shift of the longitudinal modes.", "The sums over the modes are given whether or not the crystal survives to each temperature, and leave out anharmonicity and thermal expansion.", "An instability between the calculated wavevectors could be missed, as could a weak one to a uniform strain.", "The Debye temperature is that of a Debye spectrum with the same mean frequency, and can lie far from the usual one, which rests on the sound waves.", "The dispersion's lines are in the reciprocal axes of the conventional cell, and run from Γ up to the wave that doubles the primitive cell. A point with * is interpolated, which is least sure for the lowest branches, and can make a real mode imaginary. At ζ = 0 the longitudinal modes have their shift for that direction.", "Wavevectors q are in the reciprocal axes of the conventional cell.", "The vibrations are calculated without spin–orbit coupling, which can shift them with such heavy atoms.", "The remaining notes are on the crystal's structure and ground state.", "Where empty 5f levels set the gap, that in r²SCAN can be far narrower than a hybrid functional's, and we haven't tested it against measurement.", "With spin–orbit coupling a gap in r²SCAN is usually too narrow, so it needn't be nearer the real one than the gap without."], "structure": {"cell": {"a": 5.769, "b": 7.809, "c": 7.965, "beta": 90.81}, "sites": [["Pb", "4e", 0.4951, 0.1657, 0.6856], ["U", "2a", 0, 0, 0], ["Te", "2c", 0, 0, 0.5], ["O", "4e", 0.1097, 0.0274, 0.7317], ["O", "4e", 0.1296, 0.7304, 0.9961], ["O", "4e", 0.2949, 0.0662, 0.0659], ["O", "4e", 0.297, 0.0826, 0.4344]], "relaxed_in": "r²SCAN", "starting_structure": "a measured one from the Crystallography Open Database"}, "values": {"has_imaginary_modes": false, "highest_frequency_cm-1": 832, "optical_frequencies_at_gamma_cm-1": [44, 51, 54, 54, 64, 67, 71, 73, 73, 85, 89, 92, 94, 95, 101, 108, 134, 134, 170, 172, 173, 196, 202, 202, 206, 223, 232, 237, 245, 248, 252, 252, 262, 262, 266, 266, 266, 282, 286, 331, 335, 338, 370, 370, 373, 387, 387, 416, 419, 434, 435, 439, 443, 511, 552, 574, 575, 576, 577, 582, 585, 627, 628, 692, 706, 730, 758, 779, 782], "highest_longitudinal_frequency_at_gamma_cm-1": 825, "frequencies_at_zone_boundary_cm-1": {"q = (0, 1/2, 0)": [35, 35, 40, 40, 59, 59, 64, 64, 69, 69, 75, 75, 90, 90, 101, 101, 119, 119, 127, 127, 140, 140, 165, 165, 188, 188, 207, 207, 224, 224, 242, 242, 247, 247, 256, 256, 269, 269, 283, 283, 293, 293, 346, 346, 350, 350, 379, 379, 393, 393, 418, 418, 434, 434, 450, 450, 538, 538, 567, 567, 580, 580, 616, 616, 627, 627, 705, 705, 755, 755, 784, 784], "q = (0, 0, 1/2)": [35, 35, 38, 38, 56, 56, 64, 64, 66, 66, 76, 76, 91, 91, 101, 101, 127, 127, 130, 130, 140, 140, 162, 162, 196, 196, 199, 199, 228, 228, 239, 239, 252, 252, 254, 254, 268, 268, 279, 279, 287, 287, 337, 337, 350, 350, 383, 383, 401, 401, 418, 418, 432, 432, 449, 449, 538, 538, 564, 564, 581, 581, 617, 617, 626, 626, 706, 706, 757, 757, 783, 783], "q = (1/2, 0, 0)": [39, 44, 51, 52, 56, 59, 63, 64, 64, 68, 78, 80, 82, 88, 89, 101, 103, 107, 118, 149, 159, 166, 170, 177, 186, 187, 192, 199, 205, 206, 210, 226, 241, 242, 267, 271, 272, 273, 275, 291, 295, 302, 310, 325, 327, 366, 379, 382, 391, 393, 396, 418, 428, 455, 460, 466, 511, 543, 547, 579, 579, 580, 585, 587, 632, 653, 683, 702, 756, 777, 782, 832], "q = (0, 1/2, 1/2)": [41, 41, 52, 52, 56, 56, 59, 59, 70, 70, 87, 87, 101, 101, 110, 110, 120, 120, 131, 131, 134, 134, 161, 161, 181, 181, 197, 197, 224, 224, 242, 242, 245, 245, 260, 260, 266, 266, 287, 287, 299, 299, 340, 340, 357, 357, 368, 368, 391, 391, 417, 417, 433, 433, 458, 458, 535, 535, 567, 567, 574, 574, 616, 616, 626, 626, 709, 709, 754, 754, 787, 787], "q = (1/2, 0, 1/2)": [51, 51, 52, 52, 59, 59, 62, 62, 70, 70, 85, 85, 87, 87, 100, 100, 123, 123, 134, 134, 152, 152, 159, 159, 182, 182, 195, 195, 213, 213, 215, 215, 243, 243, 270, 270, 276, 276, 286, 286, 299, 299, 319, 319, 348, 348, 378, 378, 386, 386, 413, 413, 443, 443, 463, 463, 534, 534, 547, 547, 581, 581, 585, 585, 642, 642, 700, 700, 774, 774, 798, 798], "q = (1/2, 1/2, 1/2)": [52, 52, 55, 55, 58, 58, 65, 65, 78, 78, 78, 78, 99, 99, 118, 118, 128, 128, 130, 130, 150, 150, 158, 158, 158, 158, 198, 198, 200, 200, 229, 229, 249, 249, 267, 267, 275, 275, 298, 298, 303, 303, 320, 320, 347, 347, 371, 371, 396, 396, 401, 401, 454, 454, 456, 456, 536, 536, 548, 548, 567, 567, 587, 587, 645, 645, 706, 706, 782, 782, 786, 786], "q = (1/2, 1/2, 0)": [53, 53, 56, 56, 58, 58, 64, 64, 70, 70, 80, 80, 87, 87, 101, 101, 119, 119, 130, 130, 143, 143, 167, 167, 187, 187, 194, 194, 204, 204, 220, 220, 251, 251, 265, 265, 279, 279, 288, 288, 301, 301, 319, 319, 353, 353, 372, 372, 393, 393, 399, 399, 446, 446, 464, 464, 536, 536, 545, 545, 579, 579, 585, 585, 643, 643, 701, 701, 779, 779, 790, 790]}, "dispersion_cm-1": {"(ζ, 0, 0)": {"ζ = 0": [0, 0, 0, 44, 51, 54, 55, 64, 67, 71, 73, 75, 85, 89, 92, 95, 101, 108, 109, 134, 168, 172, 173, 181, 196, 202, 202, 207, 223, 232, 238, 245, 248, 252, 257, 262, 262, 265, 265, 272, 282, 286, 331, 335, 339, 370, 372, 373, 387, 416, 419, 433, 434, 435, 439, 454, 511, 552, 574, 575, 576, 578, 584, 585, 627, 640, 692, 706, 758, 779, 782, 815], "ζ = 1/4*": [27, 29, 48, 50, 53, 58, 60, 64, 65, 65, 73, 74, 86, 87, 90, 97, 101, 103, 117, 144, 164, 171, 173, 178, 191, 197, 197, 204, 220, 222, 226, 232, 241, 243, 254, 262, 271, 271, 274, 283, 285, 295, 325, 326, 330, 368, 376, 378, 391, 399, 404, 424, 429, 450, 452, 463, 511, 548, 559, 574, 579, 579, 586, 587, 630, 647, 688, 704, 756, 779, 782, 824], "ζ = 1/2": [39, 44, 51, 52, 56, 59, 63, 64, 64, 68, 78, 80, 82, 88, 89, 101, 103, 107, 118, 149, 159, 166, 170, 177, 186, 187, 192, 199, 205, 206, 210, 226, 241, 242, 267, 271, 272, 273, 275, 291, 295, 302, 310, 325, 327, 366, 379, 382, 391, 393, 396, 418, 428, 455, 460, 466, 511, 543, 547, 579, 579, 580, 585, 587, 632, 653, 683, 702, 756, 777, 782, 832]}, "(0, ζ, 0)": {"ζ = 0": [0, 0, 0, 45, 54, 54, 54, 64, 67, 73, 73, 76, 85, 89, 92, 94, 97, 101, 109, 134, 135, 171, 173, 174, 196, 202, 206, 208, 223, 235, 237, 248, 249, 252, 252, 262, 265, 265, 266, 282, 285, 298, 331, 338, 354, 370, 370, 381, 387, 407, 416, 419, 434, 435, 443, 461, 511, 552, 575, 576, 577, 578, 582, 626, 628, 667, 692, 706, 730, 779, 780, 782], "ζ = 1/4*": [20, 22, 40, 45, 54, 56, 60, 64, 66, 72, 75, 80, 84, 91, 94, 101, 101, 107, 117, 132, 132, 162, 165, 177, 193, 194, 206, 207, 219, 232, 241, 242, 246, 253, 255, 262, 266, 267, 275, 282, 286, 299, 336, 343, 353, 359, 377, 380, 388, 402, 417, 418, 434, 435, 445, 457, 519, 558, 561, 572, 579, 581, 590, 626, 628, 648, 699, 706, 737, 771, 781, 785], "ζ = 1/2": [35, 35, 40, 40, 59, 59, 64, 64, 69, 69, 75, 75, 90, 90, 101, 101, 119, 119, 127, 127, 140, 140, 165, 165, 188, 188, 207, 207, 224, 224, 242, 242, 247, 247, 256, 256, 269, 269, 283, 283, 293, 293, 346, 346, 350, 350, 379, 379, 393, 393, 418, 418, 434, 434, 450, 450, 538, 538, 567, 567, 580, 580, 616, 616, 627, 627, 705, 705, 755, 755, 784, 784]}, "(0, 0, ζ)": {"ζ = 0": [0, 0, 0, 44, 51, 54, 56, 64, 67, 71, 73, 81, 85, 89, 93, 95, 95, 101, 109, 134, 137, 172, 173, 175, 196, 202, 202, 208, 223, 232, 245, 248, 251, 252, 262, 262, 262, 265, 265, 267, 286, 295, 331, 335, 338, 370, 373, 385, 387, 412, 416, 419, 434, 435, 439, 468, 511, 552, 574, 575, 576, 577, 585, 623, 627, 664, 692, 706, 758, 758, 779, 782], "ζ = 1/4*": [19, 20, 42, 44, 51, 56, 57, 64, 67, 70, 74, 82, 88, 92, 96, 102, 104, 107, 114, 134, 134, 162, 166, 175, 195, 199, 202, 203, 224, 231, 242, 246, 250, 252, 254, 257, 266, 267, 270, 277, 285, 294, 334, 337, 341, 360, 381, 384, 390, 409, 417, 419, 432, 434, 441, 461, 520, 553, 562, 571, 579, 583, 593, 624, 626, 647, 699, 706, 757, 757, 781, 783], "ζ = 1/2": [35, 35, 38, 38, 56, 56, 64, 64, 66, 66, 76, 76, 91, 91, 101, 101, 127, 127, 130, 130, 140, 140, 162, 162, 196, 196, 199, 199, 228, 228, 239, 239, 252, 252, 254, 254, 268, 268, 279, 279, 287, 287, 337, 337, 350, 350, 383, 383, 401, 401, 418, 418, 432, 432, 449, 449, 538, 538, 564, 564, 581, 581, 617, 617, 626, 626, 706, 706, 757, 757, 783, 783]}}, "density_of_states": {"bin_width_cm-1": 50, "percent_of_modes": [3, 17, 9, 8, 9, 12, 5, 7, 6, 3, 3, 7, 4, 1, 3, 5, 0]}, "mean_frequency_cm-1": 312, "mean_frequency_by_element_cm-1": {"Pb": 75, "U": 158, "Te": 249, "O": 398}, "debye_temperature_of_the_mean_frequency_K": 598, "widest_gap_cm-1": 37, "branch_groups": [{"branches": 42, "range_cm-1": [0, 303], "kinetic_energy_percent": {"O": 48, "Pb": 28, "U": 13}}, {"branches": 14, "range_cm-1": [310, 474], "kinetic_energy_percent": {"O": 89}}, {"branches": 10, "range_cm-1": [511, 676], "kinetic_energy_percent": {"O": 95}}, {"branches": 2, "range_cm-1": [683, 710], "kinetic_energy_percent": {"O": 99}}, {"branches": 4, "range_cm-1": [730, 832], "kinetic_energy_percent": {"O": 93}}], "zero_point_energy_meV_per_atom": 58.0, "vibrational_free_energy_meV_per_atom": {"50 K": 57, "100 K": 54, "200 K": 41, "298 K": 19, "600 K": -86, "1000 K": -281}, "vibrational_entropy_J_per_K_mol_atoms": {"50 K": 3.2, "100 K": 8.4, "200 K": 17.7, "298 K": 25.1, "600 K": 40.4, "1000 K": 52.6}, "isochoric_heat_capacity_J_per_K_mol_atoms": {"50 K": 5.2, "100 K": 10.2, "200 K": 16.6, "298 K": 20.0, "600 K": 23.4, "1000 K": 24.3}, "isochoric_specific_heat_at_298_K_J_per_g_K": 0.264, "mean_on_site_force_constant_N_per_m": {"Pb": 93, "U": 674, "Te": 656, "O": 185}, "rms_displacement_along_one_axis_at_298_K_Å": {"Pb": 0.099, "U": 0.065, "Te": 0.066, "O": 0.098}, "rms_displacement_along_one_axis_at_0_K_Å": {"Pb": 0.036, "U": 0.026, "Te": 0.029, "O": 0.06}, "rms_displacement_by_axis_at_298_K_Å": {"Pb": {"a": 0.102, "b": 0.097, "c": 0.097}, "U": {"a": 0.073, "b": 0.062, "c": 0.061}, "Te": {"a": 0.071, "b": 0.063, "c": 0.064}, "O": {"a": 0.095, "b": 0.098, "c": 0.1}}}, "ground_state": {"method": "r²SCAN", "program": "dft", "energy_above_hull_meV_per_atom": 0, "magnetic_order": "none"}, "notes_on_the_results": {"notes": ["The zone's boundary is listed only where a wave doubles the cell. The softest mode there has 68% of its kinetic energy on Pb and 15% on U. Pb moves furthest."]}, "run_times": {"this_property": ["r²SCAN single point, 174 runs: from 13 s (24 atoms, 64 k-points) to 66 s (48 atoms, 32 k-points) on 16 vCPUs, summing to 1.7 h.", "r²SCAN DFPT permittivity and Born charges with their ground state (24 atoms, 48 k-points, 192-point k-mesh for the field's response in a reduced basis): 6.6 min on 16 vCPUs (AMD EPYC).", "phonopy, phonon spectrum and thermal properties from given force constants (24 atoms): 6 s on 4 vCPUs (AMD EPYC).", "phonopy, phonon density of states from given force constants (24 atoms): 3 s on 4 vCPUs (AMD EPYC).", "phonopy, phonon dispersion from given force constants (24 atoms): 1 s on 4 vCPUs (AMD EPYC).", "Together these used 29 vCPU-hours."]}}